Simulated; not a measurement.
{"formula": "ScZr5Ga3", "space_group": "P6_3/mcm", "property": "relaxed structure and formation energy", "method": {"name": "r²SCAN", "program": "dft", "known_error": "On alloys and other crystals with few anions or none in our tests, it missed measured formation enthalpies by 0.05 eV per atom and volumes by 1.5% on average. Its competing phases and elements may have used any of our builds. Put on one zero, their energies agreed within 0.13 meV per atom in nine of ten, but about one magnetic run in fifty ended in another state."}, "notes": ["A learned potential took the relaxation's first steps, and DFT finished it. No distortion of lower symmetry was looked for, except any that an order of spins or orbitals brings, so the crystal may be unstable against one.", "The hull is built from a list of measured and predicted phases of these elements, in the same method. Most of those were relaxed by a learned potential and then loosely by DFT, which in a few left the potential's cell as it was.", "In our tests the cohesive energies of 22 transition metals missed by 0.4 eV per atom on average, and a compound carries its elements' errors in proportion.", "The states at the Fermi level are averaged over about 0.1 eV.", "A label such as Zr1 counts that element's sites, in the structure's order.", "The formation energy is relative to hcp Sc (ferromagnetic in r²SCAN, unlike the real metal; the moments lower that metal by about 40 meV per Sc atom), ω-Zr (lower in r²SCAN than its usual form) and α-Ga.", "Our list of phases has no other structure of this formula, so none was compared.", "r²SCAN can give a metal moments that are too large, or that the real one lacks, and can choose the wrong order."], "structure": {"cell": {"a": 8.417, "c": 5.869}, "sites": [["Sc", "2b", 0, 0, 0], ["Zr", "4d", "1/3", "2/3", 0], ["Zr", "6g", 0.3337, 0, 0.25], ["Ga", "6g", 0.6656, 0, 0.25]], "relaxed_in": "r²SCAN", "before_relaxation": {"source": "a calculated one from the Alexandria database", "space_group": "P6_3/mcm", "cell": {"a": 8.441, "c": 5.896}, "sites": [["Sc", "2b", 0, 0, 0], ["Zr", "4d", "1/3", "2/3", 0], ["Zr", "6g", 0.3343, 0, 0.25], ["Ga", "6g", 0.666, 0, 0.25]]}}, "values": {"formation_energy_eV_per_atom": -0.489, "energy_above_hull_meV_per_atom": 43, "cohesive_energy_eV_per_atom": 5.04, "band_gap_eV": 0.0, "states_at_fermi_level_per_eV_per_atom": 0.77, "unenhanced_sommerfeld_coefficient_mJ_per_K2_per_mol_of_atoms": 1.82, "density_g_per_cm3": 6.55, "volume_Å3_per_atom": 20.0, "magnetic_order": "ferromagnetic", "kind_of_order_is_decided_in_this_method": true, "net_moment_μB_per_formula_unit": 1.21, "dimensions_of_bonding": 3, "is_polar": false, "nearest_neighbours_Å": {"Zr–Ga": 2.79, "Sc–Sc": 2.93, "Zr–Zr": 2.93}, "neighbours": {"Sc": "2 Sc at 2.93 Å, 6 Zr at 3.17 Å and 6 Ga at 3.17 Å", "Zr1": "8 Zr (2 at 2.93 and 6 at 3.16 Å) and 6 Ga at 3.16 Å", "Zr2": "5 Ga (1 at 2.79, 2 at 2.81 and 2 at 2.93 Å), 4 Zr at 3.16 Å and 2 Sc at 3.17 Å", "Ga": "9 Zr at 2.79 to 3.16 Å and 2 Sc at 3.17 Å"}, "lowest_mixture_of_other_formulas": [{"formula": "Zr2Ga", "space_group": "I4/mcm", "share_of_atoms": 0.833, "formation_energy_eV_per_atom": -0.53, "structure_is_from": "the Materials Project"}, {"formula": "Sc2Ga", "space_group": "P6_3/mmc", "share_of_atoms": 0.167, "formation_energy_eV_per_atom": -0.543, "structure_is_by_analogy": true}], "energy_above_that_mixture_meV_per_atom": 43}, "run_times": {"relaxation_and_ground_state": ["The learned potential PET-MAD, first guess at the structure, which DFT may not use (18 atoms): 9 s on 4 vCPUs (AMD EPYC).", "r²SCAN single point, 2 runs (18 atoms): 18 s (150 k-points, light settings) and 32 s (36 k-points, spin-polarised) on 4 vCPUs (Intel Xeon).", "r²SCAN single point, 13 runs (spin-polarised): from 8 s (18 atoms, 6×6×6 k-mesh, light settings) to 4.4 min (72 atoms, 108 k-points) on 16 vCPUs, summing to 14 min.", "r²SCAN relaxation, 2 runs (spin-polarised): 58 s (18 atoms, 175 k-points, 5 steps) and 60 s (36 atoms, 216 k-points, 3 steps) on 16 vCPUs.", "r²SCAN single point with band energies (18 atoms, 432 k-points, bands at 78 k-points, spin-polarised): 76 s on 16 vCPUs (Intel Xeon).", "Together these used 4.7 vCPU-hours."]}}